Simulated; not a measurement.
{"formula": "Ca6IrSb2", "space_group": "P-62m", "property": "Bader charges", "method": {"name": "r²SCAN+rVV10, with Bader's analysis of the density", "program": "our DFT code", "known_error": "In our tests on over 100 crystals, our DFT code's and VASP's mean charges of an element differed by 0.01 e in the median, and by about 0.3 e at most, in perchlorates, where our DFT code's match a calculation with all the electrons."}, "notes": ["Sites are numbered by element in the order of the structure's list, and are given only where an element's atoms differ by 0.05 e or more.", "A Bader charge is not an oxidation state: in a salt it's usually smaller, and in an alloy it also counts how the atoms share the space.", "Our own script averages the atoms' charges, and gives any maximum of the density on a bond between two like atoms of a non-metal or metalloid to those atoms.", "Electrons between the atoms, as in an electride, count as an atom's unless the density has a maximum there.", "The values leave out spin–orbit coupling.", "The remaining notes are on the crystal's structure and ground state.", "r²SCAN+rVV10 can give a metal moments that are too large, or that the real one lacks, and can choose the wrong order."], "structure": {"cell": {"a": 8.153, "c": 4.5}, "sites": [["Ca", "3f", 0.3981, 0, 0], ["Ca", "3g", 0.7601, 0, 0.5], ["Ir", "1a", 0, 0, 0], ["Sb", "2d", "1/3", "2/3", 0.5]], "relaxed_in": "r²SCAN+rVV10", "starting_structure": "a calculated one from the Alexandria database"}, "values": {"mean_charges_e": {"Ca": 1.29, "Ir": -3.36, "Sb": -2.19}, "charges_of_unlike_sites_e": {"Ca1": 1.34, "Ca2": 1.24}, "mean_basin_volumes_Å3": {"Ca": 16.2, "Ir": 55.5, "Sb": 53.3}}, "ground_state": {"method": "r²SCAN+rVV10", "program": "our DFT code", "energy_above_hull_meV_per_atom": 31, "magnetic_order": "antiferromagnetic"}, "notes_on_the_results": {"notes": ["The remaining notes are on the crystal's structure and ground state.", "Spin–orbit coupling takes the ground state's density of states at the Fermi level from 0.42 to 0.32 per eV per atom."]}, "run_times": {"this_property": ["Our DFT code, r²SCAN+rVV10 single point with Bader charges, 2 runs (18 atoms, 6×6×6 k-mesh, spin-polarised): 1.7 to 2.7 min each on 16 vCPUs (AMD EPYC)."]}}